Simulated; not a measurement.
{"formula": "PtSi", "space_group": "Pnma", "property": "dilute substitutional solute", "of": {"solute": "Sb"}, "method": {"name": "r²SCAN supercell, relaxed in a fixed cell and corrected for its strain", "program": "dft", "known_error": "In pure non-magnetic metals, plain r²SCAN missed 22 measured heats of solution by 0.13 eV on average and up to 0.5, 32 changes of volume by 0.6 Å³ and up to 3.8, with transition metals' the worst, and 18 bindings with a vacancy by 0.07 eV and up to 0.2, and all three heats at saturation were 0.3 to 0.7 eV too high; no compound was checked."}, "notes": ["One atom of Sb took the place of one of Si or Pt in a supercell of 64 atoms that repeats every 10.9 Å, and the atoms were relaxed in the fixed cell. Each of two unlike sites was calculated.", "No site between the atoms was calculated. Each relaxation kept its starting symmetry, so a lower form with less would have been missed. Zero-point motion and the entropy of vibrations are left out.", "The values leave out spin–orbit coupling."], "structure": {"cell": {"a": 5.616, "b": 3.61, "c": 5.95}, "sites": [["Pt", "4c", 0.0069, 0.25, 0.1938], ["Si", "4c", 0.3223, 0.25, 0.9176]], "relaxed_in": "r²SCAN", "starting_structure": "a measured one from the Crystallography Open Database"}, "values": {"replaces": "Si", "heat_of_solution_from_its_element_eV": 1.28, "chemical_potential_of_the_replaced_atom_for_that_heat_from_its_element_eV": -0.44, "heat_of_solution_at_saturation_eV": 1.61, "change_of_volume_Å3_per_solute_atom": 10.2}, "ground_state": {"method": "r²SCAN", "program": "dft", "energy_above_hull_meV_per_atom": 0, "magnetic_order": "none"}, "notes_on_the_results": {"notes": ["Its heat of solution on Si is 1.28 eV, counted from rhombohedral Sb (space group R-3m). That is for the growth of the host that favours the solute most, with a chemical potential, counted from the element at 0 K, of −0.44 eV for Si, in equilibrium with solid Pt₆Si₅ from the Materials Project. It would be 3.66 eV on Pt, in the growth that favours each. At saturation the heat on Si is 1.61 eV, with chemical potentials, counted from the elements at 0 K, of −0.32 eV for Sb and −0.44 eV for Si, in equilibrium with solid Pt₆Si₅ from the Materials Project and solid PtSb₂ from the Materials Project. The higher that is, the less dissolves.", "Relaxing moves the nearest atoms: 6 Pt by 0.09 to 0.19 Å outwards; 2 Si by 0.08 Å outwards on average. By the cell's stress and the host's bulk modulus, each atom of Sb would swell the crystal by 10.2 Å³, or 68% of a mean atom's volume. For the fixed cell's strain, 0.05 eV has been taken off its energy there. For so large a misfit, larger cells changed the heats by up to 0.2 eV in our tests. No moment was put on the solute."]}, "run_times": {"this_property": ["Choice of a supercell: 3 s on 16 vCPUs (Intel Xeon).", "r²SCAN single point, 3 runs (8 atoms, 1,152 k-points): 19 to 21 s each on 4 vCPUs (AMD EPYC), summing to 59 s.", "r²SCAN single point, 4 runs (64 atoms): from 53 s (16 k-points, spin-polarised) to 2.6 min (144 k-points) on 16 vCPUs (AMD EPYC), summing to 6.9 min.", "r²SCAN relaxation in a fixed cell, 4 runs (64 atoms, 16 k-points): from 41 s (4 steps) to 55 s (6 steps) on 16 vCPUs (AMD EPYC), summing to 3.2 min.", "Together these used 2.8 vCPU-hours.", "Its runs, timed or not, include those on the perfect crystal, but not any shared ones behind its elements' energies and its competing phases."]}}